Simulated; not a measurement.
{"material": "amorphous SiO₂/largely crystalline HfO₂ with an oxide layer of 75% Pm and 25% Lu", "family": "dipole layers between amorphous silica and largely crystalline hafnia", "design": {"dopant": "Pm", "codopant": "Lu", "share": 25}, "added_cations_1e14_per_cm2": {"Lu": 1.81, "Pm": 5.44}, "method": "Learned potentials made this structure. NEP89 quenched the two films, and PET-MAD relaxed them, and then, with every mass set to 25 u, melted the middle of the stack at 5000 K, held it at 3200 K for 4.5 ps, cooled it to 1400 K in 9 ps and then to 100 K, and relaxed it. r²SCAN in our DFT code at 500 eV (PAW, Γ point, dipole correction) then relaxed it for up to 12 steps, towards 0.12 eV/Å. Atoms tagged 0 stayed where the potentials put them, and those tagged 2 moved as one body. The undoped stacks' and crystalline oxides' values were calculated beforehand in our DFT code, with the same PAW files. A threshold shift is the vacuum step of a blank, which is the same stack with a layer of HfO₂, less this stack's. The learned potential is poor for open 4f shells, so it melted La in place of Pm, and only the DFT relaxation tells the two apart. There Pm is trivalent, with its 4f electrons held in the core, so their levels are left out of the gap.", "check_against_measurements": "This method missed its check: for six elements, differences between mean shifts were 0.32 V off, where 0.25 was allowed and predicting no change gives 0.44. That supports a large change's direction, and not its size. The other quantities are unchecked. No measured shift was compared for Lu. No measured shift was compared for Pm.", "limits": "There is no silicon channel, gate metal or fixed charge, and the layer was put at the interface by hand. The potentials have no explicit long-range electrostatics. PET-MAD's energies favour large dipoles more than r²SCAN's do, so it probably exaggerates differences between layers. The slab's free faces can set its gap. The melt's height is fixed by an assumed volume for each oxide, which the added thickness mostly repeats.", "note": "This is one small glass. Its step scatters from glass to glass by 0.6 to 1.2 V, depending on the layer, so only the mean of many is a prediction. A state's shares are as our DFT code divides it among the atoms, and another division would give other shares.", "caution": "Some of these results are doubtful; see the notes after them.", "zero_of_the_shifts": "The blank only adds HfO₂ to HfO₂, which should shift nothing, yet its vacuum step lies 0.26 ± 0.05 V from that of the stack with no layer, for an unknown cause. So the zero of these shifts is unsure by about that much, and those from the blank were mostly more negative than the measured ones.", "threshold_shift_of_all_cells_V": {"mean": -0.465, "standard_error": 0.071, "cells": 128, "mean_from_the_stack_with_no_layer": -0.201}, "r2SCAN": {"vacuum_step_hafnia_less_silica_eV": -1.118, "slab_gap_eV": 4.057, "highest_filled_state_shares": {"O": 0.94, "Si": 0.0, "Hf": 0.03, "Pm": 0.01, "Lu": 0.02}, "lowest_empty_state_shares": {"O": 0.4, "Si": 0.0, "Hf": 0.6, "Pm": 0.0, "Lu": 0.0}, "threshold_shift_V": 0.57, "largest_force_left_eV_per_angstrom": 0.084, "dopants": {"Lu": {"effective_coordination_number": 5.04, "oxygen_bond_angstrom": 2.197, "share_of_its_oxygens_on_Si": 0.73, "share_of_its_oxygens_on_Hf": 0.36}, "Pm": {"effective_coordination_number": 5.35, "oxygen_bond_angstrom": 2.362, "share_of_its_oxygens_on_Si": 0.53, "share_of_its_oxygens_on_Hf": 0.59}}, "Si_O_Si_bridges": 40, "oxygens_on_one_Si": 16, "O_O_bonds": 0}, "structure_from_the_learned_potentials": {"cell_angstrom": [10.5, 10.5, 29.0], "elements": "O O Si Si O O O O O Si O O O Si Si Si O O Si O Si O O Si O Si O Si O O O O O O O Si Si O Si O Si Si Si O O O Si Si O Si O O O O Si O O Si O O O O O O Si O O O O O Si O Hf O O O O Hf Hf Hf O O O O O Hf O Hf O Hf O O O O Hf Hf O O Hf O O O Hf Hf Hf O O O O Hf O O Hf O O Hf Hf O O O O O O O O Hf O Hf O O O O Hf O O O Hf Hf O Hf O O Hf O Pm Lu O O Pm O O O Pm O O O Pm O O Pm Lu Pm O O", "tags": "01011100010100111110101100111011011000000010000101000001101110110101001122121222111121212111222212121112122211222112112212211112111212212221121211111111111111111111", "positions_angstrom": [[4.548, 9.423, 6.098], [8.944, 6.211, 10.034], [1.286, 8.733, 8.708], [1.517, 1.061, 9.712], [6.684, 4.03, 15.5], [3.022, 1.562, 10.283], [8.358, 1.677, 8.269], [8.595, 7.397, 7.562], [8.01, 4.345, 7.374], [4.34, 5.47, 9.925], [7.079, 8.586, 5.609], [0.45, 1.568, 10.81], [4.397, 6.359, 8.486], [4.321, 5.8, 6.989], [6.157, 9.074, 13.019], [7.057, 2.4, 15.881], [8.981, 8.795, 9.885], [4.043, 5.392, 13.203], [7.433, 4.917, 14.271], [0.946, 1.65, 8.251], [9.31, 7.391, 9.034], [2.76, 8.645, 8.02], [5.855, 1.482, 9.533], [3.625, 3.838, 13.558], [8.089, 6.135, 5.383], [7.242, 4.876, 6.029], [7.52, 8.751, 12.153], [4.358, 2.239, 9.559], [6.146, 5.141, 18.01], [6.336, 0.711, 5.127], [5.626, 0.051, 12.666], [5.526, 5.88, 11.04], [6.229, 2.314, 7.166], [6.468, 6.1, 13.678], [10.164, 4.268, 12.518], [0.662, 1.818, 6.64], [0.393, 9.435, 6.033], [3.767, 2.085, 8.101], [6.037, 2.273, 5.569], [2.039, 2.406, 6.064], [8.977, 3.139, 7.838], [6.831, 1.205, 8.167], [9.916, 1.272, 12.011], [0.237, 0.528, 5.734], [6.647, 10.227, 7.546], [4.456, 2.57, 5.428], [3.451, 2.866, 6.683], [8.987, 8.833, 11.514], [1.895, 8.942, 5.591], [0.572, 3.407, 13.558], [9.952, 2.892, 6.555], [6.951, 3.549, 5.057], [3.434, 4.455, 6.965], [9.718, 8.455, 5.44], [8.378, 7.651, 5.975], [2.911, 5.771, 10.522], [0.149, 1.831, 13.373], [3.227, 8.516, 6.446], [9.788, 10.131, 12.239], [9.629, 3.646, 9.202], [8.432, 1.799, 11.727], [3.613, 6.975, 6.119], [5.04, 7.921, 12.635], [4.65, 3.831, 9.821], [6.135, 9.835, 6.048], [10.231, 8.776, 15.33], [0.512, 7.299, 8.884], [5.016, 7.059, 16.153], [0.296, 9.447, 7.646], [5.799, 5.492, 6.423], [5.257, 6.316, 12.623], [1.467, 9.895, 9.842], [1.46, 0.157, 22.413], [5.295, 8.911, 21.934], [1.229, 7.006, 20.32], [0.092, 0.161, 23.886], [6.795, 7.109, 20.287], [9.297, 1.906, 23.514], [1.459, 7.157, 22.412], [9.297, 8.905, 23.516], [2.524, 1.989, 18.618], [9.121, 0.611, 19.112], [5.547, 1.992, 18.697], [2.236, 1.22, 16.117], [5.34, 7.16, 23.892], [0.238, 1.984, 19.553], [8.152, 0.156, 23.942], [5.559, 5.366, 19.799], [2.572, 1.907, 22.13], [2.266, 5.346, 19.352], [0.756, 9.923, 17.806], [7.637, 9.35, 17.327], [0.092, 7.16, 23.887], [8.152, 3.657, 23.94], [4.044, 8.905, 23.517], [6.708, 7.157, 22.418], [3.842, 0.087, 19.766], [0.045, 5.413, 21.929], [0.64, 8.76, 13.626], [7.82, 1.907, 22.13], [3.904, 6.623, 19.762], [4.106, 9.915, 16.548], [7.487, 1.986, 19.346], [1.46, 3.657, 22.413], [7.554, 9.017, 19.3], [8.151, 7.156, 23.943], [5.34, 0.159, 23.891], [7.821, 5.408, 22.129], [1.239, 6.876, 13.86], [2.696, 0.037, 17.863], [7.822, 8.906, 22.13], [5.34, 3.659, 23.892], [4.044, 5.406, 23.518], [2.214, 9.821, 13.526], [3.887, 4.093, 19.945], [4.045, 1.906, 23.519], [0.625, 8.881, 19.609], [7.427, 3.899, 13.023], [0.045, 8.911, 21.93], [5.294, 5.412, 21.935], [3.49, 3.647, 15.171], [0.092, 3.658, 23.885], [2.899, 3.658, 23.94], [9.12, 3.191, 19.747], [1.219, 3.8, 20.254], [4.168, 2.095, 19.955], [2.567, 8.664, 18.841], [6.709, 0.156, 22.419], [6.868, 0.152, 20.299], [6.664, 3.701, 20.37], [8.732, 5.584, 14.892], [2.9, 0.156, 23.941], [5.746, 8.781, 16.483], [0.045, 1.912, 21.928], [2.573, 8.907, 22.126], [1.144, 0.21, 20.335], [9.296, 5.407, 23.515], [6.708, 3.657, 22.418], [5.293, 1.912, 21.934], [1.861, 3.069, 16.696], [0.506, 5.609, 18.138], [2.899, 7.157, 23.94], [4.236, 8.626, 19.986], [2.572, 5.407, 22.128], [9.469, 0.349, 16.591], [6.729, 1.835, 13.172], [7.725, 2.19, 17.328], [5.74, 1.634, 15.37], [0.061, 6.329, 15.852], [4.626, 2.718, 12.981], [2.904, 4.692, 17.506], [0.191, 2.392, 17.573], [3.766, 0.666, 14.385], [8.173, 1.805, 14.849], [5.606, 8.674, 18.618], [10.051, 7.76, 12.076], [1.024, 5.927, 11.644], [2.097, 3.682, 12.939], [0.67, 3.84, 15.128], [9.418, 5.507, 19.816], [4.822, 5.063, 16.444], [8.231, 4.2, 10.826], [6.404, 9.112, 14.614], [9.32, 8.033, 19.296]]}, "structure_after_r2SCAN": {"cell_angstrom": [10.5, 10.5, 29.0], "elements": "O O Si Si O O O O O Si O O O Si Si Si O O Si O Si O O Si O Si O Si O O O O O O O Si Si O Si O Si Si Si O O O Si Si O Si O O O O Si O O Si O O O O O O Si O O O O O Si O Hf O O O O Hf Hf Hf O O O O O Hf O Hf O Hf O O O O Hf Hf O O Hf O O O Hf Hf Hf O O O O Hf O O Hf O O Hf Hf O O O O O O O O Hf O Hf O O O O Hf O O O Hf Hf O Hf O O Hf O Pm Lu O O Pm O O O Pm O O O Pm O O Pm Lu Pm O O", "tags": "01011100010100111110101100111011011000000010000101000001101110110101001122121222111121212111222212121112122211222112112212211112111212212221121211111111111111111111", "positions_angstrom": [[4.548, 9.423, 6.098], [8.974, 6.263, 10.02], [1.286, 8.733, 8.708], [1.49, 1.044, 9.699], [6.441, 4.03, 15.202], [2.976, 1.551, 10.268], [8.358, 1.677, 8.269], [8.595, 7.397, 7.562], [8.01, 4.345, 7.374], [4.235, 5.482, 9.904], [7.079, 8.586, 5.609], [0.372, 1.555, 10.722], [4.397, 6.359, 8.486], [4.321, 5.8, 6.989], [5.918, 9.149, 12.765], [6.795, 2.396, 15.489], [8.904, 8.875, 9.743], [3.958, 5.408, 13.188], [7.244, 4.943, 14.05], [0.946, 1.65, 8.251], [9.3, 7.442, 9.012], [2.76, 8.645, 8.02], [5.838, 1.517, 9.534], [3.388, 3.862, 13.201], [8.089, 6.135, 5.383], [7.242, 4.876, 6.029], [7.283, 8.853, 11.871], [4.314, 2.248, 9.574], [5.704, 5.299, 17.515], [6.336, 0.711, 5.127], [5.327, 0.095, 12.4], [5.444, 5.873, 10.987], [6.229, 2.314, 7.166], [6.329, 6.214, 13.582], [9.941, 4.45, 12.213], [0.662, 1.818, 6.64], [0.393, 9.435, 6.033], [3.767, 2.085, 8.101], [6.037, 2.273, 5.569], [2.039, 2.406, 6.064], [8.977, 3.139, 7.838], [6.831, 1.205, 8.167], [9.735, 1.368, 11.832], [0.237, 0.528, 5.734], [6.647, 10.227, 7.546], [4.456, 2.57, 5.428], [3.451, 2.866, 6.683], [8.798, 8.945, 11.371], [1.895, 8.942, 5.591], [0.363, 3.592, 13.236], [9.952, 2.892, 6.555], [6.951, 3.549, 5.057], [3.434, 4.455, 6.965], [9.718, 8.455, 5.44], [8.378, 7.651, 5.975], [2.816, 5.822, 10.502], [-0.071, 2.026, 13.166], [3.227, 8.516, 6.446], [9.54, 10.248, 12.128], [9.622, 3.667, 9.186], [8.288, 1.936, 11.449], [3.613, 6.975, 6.119], [4.834, 7.956, 12.432], [4.555, 3.853, 9.776], [6.135, 9.835, 6.048], [10.036, 8.793, 15.081], [0.512, 7.299, 8.884], [4.539, 7.215, 15.736], [0.296, 9.447, 7.646], [5.799, 5.492, 6.423], [5.116, 6.372, 12.528], [1.446, 9.879, 9.846], [1.068, 0.245, 21.956], [4.903, 9.0, 21.477], [0.848, 7.075, 19.866], [-0.3, 0.249, 23.429], [6.417, 7.178, 19.844], [8.905, 1.995, 23.057], [1.067, 7.246, 21.955], [8.905, 8.994, 23.059], [2.155, 2.098, 18.179], [8.77, 0.676, 18.732], [5.184, 2.09, 18.252], [1.884, 1.282, 15.703], [4.948, 7.248, 23.435], [-0.148, 2.064, 19.078], [7.76, 0.245, 23.485], [5.203, 5.458, 19.326], [2.18, 1.995, 21.673], [1.946, 5.452, 18.88], [0.371, 10.072, 17.416], [7.309, 9.417, 16.973], [-0.299, 7.248, 23.43], [7.76, 3.746, 23.484], [3.652, 8.994, 23.06], [6.317, 7.246, 21.961], [3.467, 0.186, 19.286], [-0.347, 5.501, 21.472], [0.503, 8.83, 13.406], [7.428, 1.996, 21.673], [3.536, 6.729, 19.328], [3.787, 10.055, 16.112], [7.121, 2.063, 18.937], [1.068, 3.746, 21.956], [7.187, 9.058, 18.919], [7.759, 7.245, 23.486], [4.948, 0.247, 23.434], [7.429, 5.496, 21.672], [1.105, 6.935, 13.548], [2.325, 0.127, 17.417], [7.431, 8.995, 21.673], [4.949, 3.747, 23.435], [3.652, 5.495, 23.061], [2.027, 9.937, 13.226], [3.509, 4.186, 19.481], [3.653, 1.994, 23.062], [0.239, 8.975, 19.166], [7.174, 3.987, 12.751], [-0.347, 9.0, 21.473], [4.902, 5.5, 21.478], [3.2, 3.483, 14.777], [-0.3, 3.747, 23.428], [2.507, 3.746, 23.484], [8.744, 3.301, 19.257], [0.813, 3.936, 19.774], [3.811, 2.191, 19.512], [2.177, 8.75, 18.393], [6.317, 0.244, 21.962], [6.483, 0.234, 19.866], [6.265, 3.785, 19.912], [8.559, 5.536, 14.681], [2.508, 0.245, 23.484], [5.385, 8.872, 16.114], [-0.347, 2.0, 21.471], [2.181, 8.996, 21.669], [0.789, 0.3, 19.899], [8.904, 5.495, 23.058], [6.316, 3.746, 21.961], [4.901, 2.001, 21.477], [1.529, 3.12, 16.311], [0.186, 5.716, 17.673], [2.507, 7.245, 23.483], [3.838, 8.726, 19.556], [2.18, 5.496, 21.671], [9.058, 0.352, 16.268], [6.472, 1.88, 12.788], [7.403, 2.111, 16.94], [5.501, 1.653, 14.913], [-0.132, 6.402, 15.484], [4.356, 2.759, 12.55], [2.572, 4.812, 17.017], [-0.187, 2.428, 17.099], [3.483, 0.844, 14.087], [7.94, 1.799, 14.488], [5.234, 8.763, 18.219], [9.864, 7.871, 11.92], [0.795, 6.07, 11.373], [1.864, 3.88, 12.558], [0.468, 4.073, 14.778], [9.22, 5.581, 19.376], [4.45, 5.182, 15.902], [8.146, 4.297, 10.7], [6.249, 9.177, 14.335], [8.952, 8.06, 18.903]]}, "notes_on_the_results": {"known_limit": "Where our DFT code holds a lanthanide's 4f shell in the core, it uses pslibrary's PAW files with an added f projector. That projector was set by agreement with VASP, so a repeat in VASP isn't wholly independent. "}, "run_times": ["melt and quench of 2 cells with the learned potential PET-MAD, 64 runs (164 atoms): 3,929 to 6,379 s each on 4 vCPUs (AMD EPYC).", "r²SCAN relaxation in our DFT code, 128 runs (164 atoms): 197 to 1,053 s each on 16 vCPUs (AMD EPYC, Intel Xeon).", "HSE06 single point in our DFT code, 4 runs (164 atoms): 778 to 956 s each on 16 vCPUs (AMD EPYC, Intel Xeon)."]}